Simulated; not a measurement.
{"formula": "NbSe2", "space_group": "R3m", "property": "barrier to an atom's migration", "of": {"atom": "Se", "mechanism": "vacancy", "path": "the easiest"}, "method": {"name": "r²SCAN+rVV10 in a supercell, on paths from nudged elastic bands in the learned potential PET-OMat", "program": "The DFT code, with UPET 0.3.1 and ASE 3.30 for the paths", "known_error": ""}, "notes": ["Those differ slightly, which adds to the error of any difference between the runs, and can by itself fail a check.", "The barrier is the least energy, above the lowest form of one isolated vacancy, at which the hops that were found join into an endless path. The energy to make the vacancy, its binding to other defects, and zero-point motion are left out.", "The supercell has 48 atoms and repeats every 10.3 Å, with the crystal's lattice held. The vacancy is neutral, since the crystal is a metal.", "The potential's own figures and the size corrections come from structures that the learned potential PET-OMat relaxed and DFT didn't. The potential was trained on PBE.", "Each energy has its own size correction, for the strain between the defect and its periodic copies, which the potential finds in a cell of 192 atoms.", "An element's sites are numbered in the order in which the structure lists them.", "The search follows a limited number of forms and hops, and can miss a lower path.", "Fixed settings of the search for hops, unless a run says otherwise: BFGS relaxes the defect's forms to 0.015 eV/Å or for 150 steps, whichever comes first. Each hop is first relaxed halfway along, in up to 5 of the roomiest ways past the atoms in between. Only hops that may bear on a barrier, and a few more, get a band, by one of those ways. Another way gets one only if its middle lies below that band's top, so a lower way can be missed. A band starts with 5 to 9 images between its ends, and has springs of 1 eV/Å² and the improved tangent. FIRE moves it to 0.3 eV/Å or for 25 steps, and then, with its top image climbing and looser limits for the others, to 0.04 eV/Å or for 80 steps. A band that passes a resting place is split there. A top image that hasn't settled is then moved on its own, by BFGS. A hop is given up if its ends relax to other places, if over 0.12 eV/Å is left on its top image, or if an atom jumps over 2.2 Å between images. In a larger cell BFGS relaxes each form and saddle to 0.01 eV/Å or for 110 steps, with a saddle kept from moving along its unstable mode, or along its band if none is found. It counts as lost there if its fastest atom's distance to one of its 4 nearest neighbours changes by over 0.3 Å. Any band still running 120 minutes into the search is stopped, and so is any relaxation at 180 minutes.", "Fixed settings of the denser bands in PET-OMat: up to 12 hops that still have no saddle, and may decide the easiest path or the barrier that was asked for, get such bands from two starts, and keep the lower. Those have 7 to 35 images between their ends, whatever number the run has set, and springs of 5 eV/Å². FIRE moves them whole for up to 250 steps, and only then do their top images climb, by BFGS. They are given up 220 minutes into the search, and in this potential the search's other two limits on time are 180 minutes longer than usual.", "Fixed settings of DFT's correction of a hop: it takes up to 10 quasi-Newton steps, which start from the potential's force constants and move no atom over 0.2 Å. They end once the next is predicted to change the energy by under 0.02 eV, or 0.06 after the last that is allowed, and that change is added. A saddle whose first forces reach 0.15 eV/Å (rms) is also tested by a step off it, if any step is left.", "The remaining notes are on the crystal's structure and ground state.", "r²SCAN+rVV10 can give a metal moments that are too large, or that the real one lacks, and can choose the wrong order."], "caution": "Some of these results are doubtful; see the notes after them.", "values": {"barrier_eV": 1.05, "path_crosses_the_crystal": "in the ab plane", "hops_calculated_in_DFT": [{"between": "Se2 and Se2", "length_Å": 3.47, "direction": "along a", "saddle_above_the_lowest_form_eV": 1.05}, {"between": "Se1 and Se1", "length_Å": 3.47, "direction": "along a", "saddle_above_the_lowest_form_eV": 1.15}], "energy_above_the_lowest_form_eV": {"Se2": 0.0, "Se1": 0.02}, "neighbours_of_the_moving_atom": {"at_the_limiting_saddle": "2 Nb at 2.42 to 2.68 Å and 3 Se at 2.93 to 3.42 Å", "nearest_other_atom_there": "Nb at 3.19 Å", "nearest_Nb_there_had_they_not_moved": "2.28 to 2.70 Å", "nearest_Nb_when_it_is_on_its_lattice_site": "3 at 2.61 Å"}, "size_correction_in_the_barrier_eV": -0.03, "by_the_learned_potential_alone": {"barrier_eV": 0.81, "energies_along_the_limiting_hop_without_size_correction_eV": [0.0, 0.13, 0.61, 0.81, 0.84, 0.8, 0.54, 0.09, 0.0], "limiting_hop_bows_by_Å": 0.4}}, "structure": {"cell": {"a": 3.473, "c": 19.38}, "sites": [["Nb", "3a", 0, 0, 0], ["Se", "3a", 0, 0, 0.2474], ["Se", "3a", 0, 0, 0.4196]], "relaxed_in": "r²SCAN+rVV10", "starting_structure": "a measured one from the Crystallography Open Database"}, "ground_state": {"method": "r²SCAN+rVV10", "program": "dft", "energy_above_hull_meV_per_atom": 0, "magnetic_order": "ferromagnetic", "kind_of_order_is_decided_in_this_method": false}, "notes_on_the_results": {"notes": ["As the potential relaxes it, without DFT, the vacancy is lowest at Se2. It is 0.01 eV higher at Se1.", "The supercell's net moment is 6.0 μB with the vacancy at rest, and 5.8 at the saddle. Each was started from one pattern of spins, and other states of the spins or orbitals, which weren't searched, could shift the barrier.", "On the potential's vacancy and saddle, r²SCAN+rVV10 found forces of 0.18 eV/Å (rms). Relaxing them in r²SCAN+rVV10 moved atoms by up to 0.51 Å. That took 2 steps for the vacancy and 9 steps for the saddle.", "Of 6 candidate hops, the potential has a finished band for each. With no correction for the cell's size, it has the limiting hop's top at 0.84 eV. The lowest hops that this calculation left to the potential are one from Se2 to Se1, of 3.34 Å along c, with its top at 0.32 eV; one from Se2 to Se1, of 3.71 Å along ⟨−2 2 1⟩, at 2.96 eV; one from Se2 to Se1, of 5.08 Å, at 3.77 eV.", "Joining hops into one network in all three directions takes 3.27 eV, by a calculation that rests partly on structures which only the potential relaxed.", "To the potential this lattice is squeezed, with a mean pressure of 0.9 GPa, which can shift its own values. PET-OMat takes no spins as input, and learned mostly from parallel ones.", "In the supercell the potential has 0.84 eV for the saddle that limits its own easiest path, and on the same structures, with no atom moved, a second potential, MACE-MPA-0, has 0.84 eV.", "The remaining notes are on the crystal's structure and ground state.", "The magnetic order is undecided, since the lowest states are too close to rank with confidence.", "The gap depends on the order: in r²SCAN+rVV10 and on the same k-points, another state, with opposed spins and no net moment, has a gap of 0.26 eV."]}, "run_times": {"this_property": ["The learned potential PET-OMat, relaxations and nudged elastic bands for a vacancy's hops, then single points of the smaller cell in MACE-MPA-0 (47 atoms, at least 6 paths, minima and saddles relaxed again with 191 atoms): 2.8 min on 16 vCPUs (Intel Xeon).", "The learned potential PET-OMat, finite-difference Hessian to precondition DFT's steps, 4 runs (47 atoms): 19 to 27 s each on 4 vCPUs, summing to 98 s.", "r²SCAN+rVV10 single point, 4 runs (47 atoms, 54 k-points, spin-polarised): 9.0 to 11 min each on 16 vCPUs (AMD EPYC), summing to 41 min.", "r²SCAN+rVV10 single point, 2 runs (47 atoms, 54 k-points, spin-polarised): 23 to 25 min each on 32 vCPUs (Intel Xeon).", "r²SCAN+rVV10 single point, with its SCF unconverged, 2 runs (47 atoms, 54 k-points, spin-polarised): 28 to 32 min each on 16 vCPUs (AMD EPYC).", "r²SCAN+rVV10 single point, 18 runs (47 atoms, 54 k-points, spin-polarised): 1.8 to 6.1 min each on 16 vCPUs (AMD EPYC), summing to 76 min.", "r²SCAN+rVV10 single point, 4 runs (47 atoms, 54 k-points, spin-polarised): 3.6 to 4.4 min each on 16 vCPUs (AMD EPYC), summing to 16 min.", "Together these used 78 vCPU-hours."]}}